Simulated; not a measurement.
{"formula": "Sr2PuS4", "space_group": "Pbam", "property": "magnetic ground state among collinear orders", "method": {"name": "r²SCAN+rVV10", "program": "dft", "known_error": "On compounds of Ce, Yb and the actinides in our tests, it told rightly whether a magnet has a net moment or is an antiferromagnet in 29 of 41, and gave moments to 30 of 43 that have no magnetic order."}, "notes": ["The moments are spins alone, and a site's is that within a sphere whose radius is about 0.4 of its atom's shortest bond.", "A label such as S1 counts that element's sites, in the structure's order.", "The values with spin–orbit coupling rest on a further run, with no atom moved and the spins started along c. All the others leave it out. A small change in an actinide's spin doesn't show that the coupling matters little.", "A partly filled 5f shell has several states in r²SCAN, and a calculation can end in one that is up to 0.1 eV per atom above the lowest, with another gap and another ranking of the magnetic orders.", "The moments on plutonium are the spins alone, without the orbital moment, which opposes the spin and is usually as large or larger. The real moments on plutonium, and their order, may be quite different, or they may vanish. With five 5f electrons plutonium's real moment is about 1 μB at most, and with six it is zero, so a larger spin here doesn't mean a larger real moment.", "r²SCAN puts the filled 5f levels of plutonium too high and the empty ones too low, so the real gap may be much wider than r²SCAN's."], "caution": "Some of these results are doubtful; see the notes after them.", "structure": {"cell": {"a": 7.337, "b": 11.877, "c": 4.224}, "sites": [["Sr", "4g", 0.0839, 0.317, 0], ["Pu", "2b", 0, 0, 0.5], ["S", "4g", 0.2267, 0.0492, 0], ["S", "4h", 0.1353, 0.7946, 0.5]], "relaxed_in": "r²SCAN+rVV10", "starting_structure": "a calculated one from the Alexandria database"}, "values": {"magnetic_order": "ferromagnetic", "kind_of_order_is_decided_in_this_method": false, "net_moment_μB_per_formula_unit": 4.0, "magnetisation_T": 0.25, "site_moments_μB": {"Pu": 4.03, "S1": -0.08, "S2": -0.07}, "with_spin_orbit": {"sizes_of_spin_moments_μB": {"Pu": 3.8}, "net_spin_moment_μB_per_formula_unit": 3.86}, "without_it_on_the_same_k_points": {"sizes_of_spin_moments_μB": {"Pu": 4.03}, "net_spin_moment_μB_per_formula_unit": 4.0}, "list_of_orders": [{"order": "parallel spins", "energy_meV_per_magnetic_atom": 0}, {"order": "spins opposed in none of the Pu–Pu pairs at 4.22 Å, half at 6.98 Å and all at 7.34 Å", "energy_meV_per_magnetic_atom": 0.8}, {"order": "spins opposed in none of the Pu–Pu pairs at 4.22 Å, half at 6.98 Å and none at 7.34 Å", "energy_meV_per_magnetic_atom": 0.9}, {"order": "spins opposed in none of the Pu–Pu pairs at 4.22 Å, all at 6.98 Å and none at 7.34 Å", "energy_meV_per_magnetic_atom": 2.0}, {"order": "spins opposed in all of the Pu–Pu pairs at 4.22 Å, none at 6.98 Å and none at 7.34 Å", "energy_meV_per_magnetic_atom": 11.3}]}, "ground_state": {"method": "r²SCAN+rVV10", "program": "dft", "energy_above_hull_meV_per_atom": 12}, "notes_on_the_results": {"notes": ["By their coarse meshes of k-points, the list's energies can be several meV off.", "The magnetic order is undecided, since the lowest states are too close to rank with confidence. One of them has opposed spins and no net moment, and the values are for another.", "This is the lowest state found from nine collinear starts. The list's distances and energies, per Pu, are from rougher runs with fewer k-points, on the structure relaxed from parallel spins. With the full k-points, and relaxed only where that promised a gain, the best other state of short period (spins opposed in none of the pairs at 4.22 Å, all at 6.98 Å and none at 7.34 Å) lies 2.0 meV per Pu higher. An order that turns over less often, as with two layers up and two down, or unevenly, as with one spin in four, lies closer to parallel spins, at +0.8 meV per Pu with the full k-points, but isn't counted as the best other state. At least one more order whose period is longer than the shortest in its direction lies closer too, and isn't counted either. The gap depends on the order: in r²SCAN+rVV10 and on the same k-points, another state, with opposed spins and no net moment, has a gap that is 0.14 eV wider. In the rougher runs, an opposed order at +2.0 meV per Pu has a gap in r²SCAN+rVV10 that is 0.19 eV wider than parallel spins'. The list leaves out further states, from +5.9 up."]}}